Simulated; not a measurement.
{"formula": "Ag3SF6", "space_group": "Cmc2_1", "property": "band gap", "method": {"name": "HSE06, without phonons or spin–orbit coupling", "program": "dft", "known_error": "In our tests HSE06 closed several narrow gaps, of up to 0.3 eV, and an optical one of 0.75 eV. A zero can also be false where the real crystal has a lower symmetry."}, "notes": ["The calculation keeps the crystal's symmetry, so it could miss a gap that needs orbitals or charges to order, or atoms to pair.", "The remaining notes are on the crystal's structure and ground state.", "r²SCAN+rVV10 puts Cu's and Ag's filled d levels too high, so such a compound's gap is typically 1 to 2 eV too narrow, and can close."], "values": {"band_gap_eV": 0.0}, "structure": {"cell": {"a": 8.287, "b": 16.751, "c": 4.164}, "sites": [["Ag", "4a", 0, 0.0611, 0], ["Ag", "8b", 0.2245, 0.0601, 0.4992], ["S", "4a", 0, 0.3066, 0.6882], ["F", "4a", 0, 0.2176, 0.5127], ["F", "4a", 0, 0.4003, 0.9349], ["F", "8b", 0.1384, 0.2782, 0.9155], ["F", "8b", 0.2466, 0.3752, 0.488]], "relaxed_in": "r²SCAN+rVV10", "starting_structure": "a calculated one from the Alexandria database"}, "ground_state": {"method": "r²SCAN+rVV10", "program": "dft", "energy_above_hull_meV_per_atom": 135, "band_gap_eV": 0.0, "magnetic_order": "none"}, "notes_on_the_results": {"notes": ["The valence and conduction bands overlap, by at least 0.05 eV."]}, "run_times": {"this_property": ["HSE06 single point with band energies (20 atoms, 60 k-points, bands at 6 k-points): 60 s on 16 vCPUs (AMD EPYC).", "HSE06 single point (20 atoms, 60 k-points): 49 s on 16 vCPUs (AMD EPYC).", "Together these used 29 vCPU-minutes."]}}